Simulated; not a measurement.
{"material": "AlN/Al₀.₂₅Ga₀.₇₅N on GaN(0001)", "family": "junctions of wurtzite nitrides and oxides", "design": {"substrate": "GaN", "face": "0001", "first": "AlN", "second": "Al0.25Ga0.75N"}, "junction": "AlN/Al₀.₂₅Ga₀.₇₅N on GaN(0001)", "substrate": "GaN", "face": "0001", "method": "VASP. Each layer is strained to the substrate's lattice and relaxed in r²SCAN+rVV10. Its band edges are HSE06's, plus the shift that spin–orbit coupling gives the valence edge in r²SCAN. A superlattice of the two, relaxed in r²SCAN, lines them up. An alloy's conduction edge is the centre of its lowest unfolded valley.", "check_against_measurements": {"summary": "Against ten measured wurtzite junctions, all with GaN or ZnO as one side, changes in the barrier for holes were worse than predicting none. That comes from ScAlN on GaN, which missed a second-hand value (Jin et al., 2020, as quoted by Lonergan et al., 2026) by 0.79 eV. Our DFT code gives the same barrier within 0.01, and the cause is unchecked. Scandium was left out of these rules after that was seen. The other nine missed by 0.07 on average, where their measured barriers average only 0.11 and none is over 0.25, so they miss the bar too. Of four barriers for electrons, two came out at about half the measured value, and one at over twice it. Larger barriers are unchecked, and the gaps weren't scored.", "properties": {"barrier for electrons": {"bar": "missed, with only four measured junctions against the six needed, which were 0.18 eV off on barriers that average 0.33", "least_change_taken_as_resolved": "0.35 eV"}, "barrier for holes": {"bar": "missed, with an error in a change of 0.25 eV, or 0.09 without one junction with scandium, where predicting no change has 0.17 and the bar is half of that", "least_change_taken_as_resolved": "0.35 eV"}}, "failed": {"barrier for holes, counting one junction with scandium, which was then left out of the family": "an error in a change of 0.25 eV, against a bar of 0.09 and 0.17 for predicting no change"}}, "limits": "The atoms are at rest and the interfaces abrupt. Each layer is taken as coherent and uniform, whether or not it could be grown so. This method's gaps are mostly too small, by up to about 0.3 eV in cubic III–V compounds, 0.5 in cubic II–VI ones and 0.9 in ZnO, so it can close a narrow gap that is really open. On this polar face the layers' polarisation gives them fields. The barriers are the steps at the interfaces, without those. An alloy's small cell can split its top valence bands without any strain, which lifts its valence edge. The small cell also mixes the valleys, so the conduction edge can lie 0.3 eV above the cell's lowest level, and is then uncertain by about 0.1. The line-up is the mean over two cuts of the alloy's cell, of which the first is shown.", "definition": "A barrier is the step in energy that a carrier meets in passing from the first layer into the second, as the mean of the superlattice's two interfaces. For electrons it is the second layer's conduction edge less the first's, and for holes the first layer's valence edge less the second's.", "barriers_eV": {"HSE06": {"electrons": -1.093, "holes": -0.304}, "HSE06 with spin–orbit coupling": {"electrons": -1.093, "holes": -0.305}}, "alignment_as_calculated": "of type I, with both carriers in the second layer, though its smaller barrier is near enough to zero for the method's error to change the type", "fields_along_0001_in_the_superlattices_layers_MV_per_cm": [5.4, -5.0], "first_layer": {"material": "AlN", "cell": "four atoms", "unstrained_a_by_Vegards_law_A": 3.102, "mean_strain_in_plane_percent": 2.58, "strain_along_growth_axis_percent": -1.56, "mean_tensile_stress_in_plane_GPa": 11.5, "mean_bond_lengths_A": {"Al–N": 1.913}, "band_gap_eV": {"HSE06": 5.08, "HSE06 with spin–orbit coupling": 5.08}, "HSE06_valleys_above_conduction_edge_eV": {"Γ": [0.0], "U": [1.04, 1.04, 1.04], "K": [1.26], "M": [1.55, 1.55, 1.55]}, "r2SCAN_splitting_of_top_two_valence_bands_eV": 0.531, "structure_before_relaxing": {"cell_A": [[3.182, 0.0, 0.0], [-1.591, 2.756, 0.0], [0.0, 0.0, 4.895]], "symbols": ["Al", "N", "Al", "N"], "positions_A": [[0.0, 1.837, 1.224], [0.0, 1.837, 3.059], [1.591, 0.919, 3.671], [1.591, 0.919, 0.612]]}, "structure_after_relaxing": {"cell_A": [[3.182, 0.0, 0.0], [-1.591, 2.756, 0.0], [0.0, 0.0, 4.892]], "symbols": ["Al", "N", "Al", "N"], "positions_A": [[0.0, 1.837, 1.189], [-0.0, 1.837, 3.092], [1.591, 0.919, 3.635], [1.591, 0.919, 0.646]]}}, "second_layer": {"material": "Al0.25Ga0.75N", "cell": "one special quasirandom structure of 32 atoms", "unstrained_a_by_Vegards_law_A": 3.162, "mean_strain_in_plane_percent": 0.63, "strain_along_growth_axis_percent": -0.18, "mean_tensile_stress_in_plane_GPa": 3.1, "mean_bond_lengths_A": {"Al–N": 1.901, "Ga–N": 1.952}, "band_gap_eV": {"HSE06": 3.684, "HSE06 with spin–orbit coupling": 3.683}, "HSE06_valleys_above_conduction_edge_eV": {"Γ": [0.0], "U": [1.89, 1.89, 1.88], "K": [2.65], "M": [2.69, 2.66, 2.66]}, "r2SCAN_splitting_of_top_two_valence_bands_by_strain_and_the_cells_low_symmetry_eV": 0.035, "structure_before_relaxing": {"cell_A": [[6.364, 0.0, 0.0], [-3.182, 5.511, 0.0], [0.0, 0.0, 10.217]], "symbols": ["Al", "N", "Ga", "N", "Ga", "N", "Ga", "N", "Ga", "N", "Al", "N", "Ga", "N", "Ga", "N", "Ga", "N", "Ga", "N", "Al", "N", "Ga", "N", "Ga", "N", "Ga", "N", "Al", "N", "Ga", "N"], "positions_A": [[0.0, 1.837, 1.277], [0.0, 1.837, 3.193], [1.591, 0.919, 3.831], [1.591, 0.919, 0.639], [0.0, 1.837, 6.386], [0.0, 1.837, 8.302], [1.591, 0.919, 8.94], [1.591, 0.919, 5.747], [-1.591, 4.593, 1.277], [-1.591, 4.593, 3.193], [0.0, 3.674, 3.831], [0.0, 3.674, 0.639], [-1.591, 4.593, 6.386], [-1.591, 4.593, 8.302], [0.0, 3.674, 8.94], [0.0, 3.674, 5.747], [3.182, 1.837, 1.277], [3.182, 1.837, 3.193], [4.773, 0.919, 3.831], [4.773, 0.919, 0.639], [3.182, 1.837, 6.386], [3.182, 1.837, 8.302], [4.773, 0.919, 8.94], [4.773, 0.919, 5.747], [1.591, 4.593, 1.277], [1.591, 4.593, 3.193], [3.182, 3.674, 3.831], [3.182, 3.674, 0.639], [1.591, 4.593, 6.386], [1.591, 4.593, 8.302], [3.182, 3.674, 8.94], [3.182, 3.674, 5.747]]}, "structure_after_relaxing": {"cell_A": [[6.364, 0.0, 0.0], [-3.182, 5.511, 0.0], [0.0, 0.0, 10.238]], "symbols": ["Al", "N", "Ga", "N", "Ga", "N", "Ga", "N", "Ga", "N", "Al", "N", "Ga", "N", "Ga", "N", "Ga", "N", "Ga", "N", "Al", "N", "Ga", "N", "Ga", "N", "Ga", "N", "Al", "N", "Ga", "N"], "positions_A": [[-0.002, 1.839, 1.278], [-0.004, 1.877, 3.183], [1.586, 0.923, 3.83], [1.555, 0.938, 0.673], [0.0, 1.843, 6.38], [-0.0, 1.839, 8.323], [1.593, 0.923, 8.95], [1.625, 0.94, 5.781], [-1.59, 4.59, 1.278], [-1.56, 4.571, 3.239], [0.001, 3.669, 3.828], [0.002, 3.634, 0.667], [-1.582, 4.59, 6.378], [-1.586, 4.593, 8.329], [0.007, 3.675, 8.951], [0.037, 3.692, 5.725], [3.183, 1.837, 1.269], [3.184, 1.839, 3.212], [4.776, 0.92, 3.839], [4.809, 0.936, 0.664], [3.184, 1.836, 6.385], [3.182, 1.833, 8.281], [4.771, 0.915, 8.94], [4.74, 0.9, 5.8], [1.589, 4.593, 1.28], [1.558, 4.574, 3.233], [3.179, 3.674, 3.85], [3.179, 3.676, 0.641], [1.586, 4.591, 6.372], [1.585, 4.593, 8.271], [3.175, 3.673, 8.927], [3.148, 3.654, 5.81]]}}, "superlattice_before_relaxing": {"cell_A": [[6.364, 0.0, 0.0], [-3.182, 5.511, 0.0], [0.0, 0.0, 30.034]], "symbols": ["Al", "N", "Al", "N", "Al", "N", "Al", "N", "Al", "N", "Al", "N", "Al", "N", "Al", "N", "Al", "N", "Al", "N", "Al", "N", "Al", "N", "Al", "N", "Al", "N", "Al", "N", "Al", "N", "Al", "N", "Al", "N", "Al", "N", "Al", "N", "Al", "N", "Al", "N", "Al", "N", "Al", "N", "Al", "N", "Ga", "N", "Ga", "N", "Ga", "N", "Ga", "N", "Al", "N", "Ga", "N", "Ga", "N", "Ga", "N", "Ga", "N", "Al", "N", "Ga", "N", "Ga", "N", "Ga", "N", "Al", "N", "Ga", "N", "Al", "N", "Ga", "N", "Ga", "N", "Al", "N", "Ga", "N", "Ga", "N", "Ga", "N", "Ga", "N"], "positions_A": [[0.0, 1.837, 1.189], [0.0, 1.837, 3.092], [1.591, 0.919, 3.635], [1.591, 0.919, 0.646], [0.0, 1.837, 6.081], [0.0, 1.837, 7.984], [1.591, 0.919, 8.528], [1.591, 0.919, 5.538], [0.0, 1.837, 10.974], [0.0, 1.837, 12.877], [1.591, 0.919, 13.42], [1.591, 0.919, 10.431], [-1.591, 4.593, 1.189], [-1.591, 4.593, 3.092], [0.0, 3.674, 3.635], [0.0, 3.674, 0.646], [-1.591, 4.593, 6.081], [-1.591, 4.593, 7.984], [0.0, 3.674, 8.528], [0.0, 3.674, 5.538], [-1.591, 4.593, 10.974], [-1.591, 4.593, 12.877], [0.0, 3.674, 13.42], [0.0, 3.674, 10.431], [3.182, 1.837, 1.189], [3.182, 1.837, 3.092], [4.773, 0.919, 3.635], [4.773, 0.919, 0.646], [3.182, 1.837, 6.081], [3.182, 1.837, 7.984], [4.773, 0.919, 8.528], [4.773, 0.919, 5.538], [3.182, 1.837, 10.974], [3.182, 1.837, 12.877], [4.773, 0.919, 13.42], [4.773, 0.919, 10.431], [1.591, 4.593, 1.189], [1.591, 4.593, 3.092], [3.182, 3.674, 3.635], [3.182, 3.674, 0.646], [1.591, 4.593, 6.081], [1.591, 4.593, 7.984], [3.182, 3.674, 8.528], [3.182, 3.674, 5.538], [1.591, 4.593, 10.974], [1.591, 4.593, 12.877], [3.182, 3.674, 13.42], [3.182, 3.674, 10.431], [-0.002, 1.839, 15.955], [-0.004, 1.877, 17.861], [1.586, 0.923, 18.507], [1.555, 0.938, 15.35], [0.0, 1.843, 21.057], [-0.0, 1.839, 23.0], [1.593, 0.923, 23.627], [1.625, 0.94, 20.458], [-1.59, 4.59, 15.956], [-1.56, 4.571, 17.916], [0.001, 3.669, 18.506], [0.002, 3.634, 15.344], [-1.582, 4.59, 21.056], [-1.586, 4.593, 23.006], [0.007, 3.675, 23.629], [0.037, 3.692, 20.403], [3.183, 1.837, 15.946], [3.184, 1.839, 17.89], [4.776, 0.92, 18.517], [4.809, 0.936, 15.341], [3.184, 1.836, 21.062], [3.182, 1.833, 22.959], [4.771, 0.915, 23.617], [4.74, 0.9, 20.478], [1.589, 4.593, 15.957], [1.558, 4.574, 17.911], [3.179, 3.674, 18.527], [3.179, 3.676, 15.319], [1.586, 4.591, 21.049], [1.585, 4.593, 22.948], [3.175, 3.673, 23.605], [3.148, 3.654, 20.487], [-0.002, 1.839, 26.193], [-0.004, 1.877, 28.098], [1.586, 0.923, 28.745], [1.555, 0.938, 25.588], [-1.59, 4.59, 26.194], [-1.56, 4.571, 28.154], [0.001, 3.669, 28.744], [0.002, 3.634, 25.582], [3.183, 1.837, 26.184], [3.184, 1.839, 28.127], [4.776, 0.92, 28.755], [4.809, 0.936, 25.579], [1.589, 4.593, 26.195], [1.558, 4.574, 28.149], [3.179, 3.674, 28.765], [3.179, 3.676, 25.557]]}, "superlattice_after_relaxing": {"cell_A": [[6.364, 0.0, 0.0], [-3.182, 5.511, 0.0], [0.0, 0.0, 30.034]], "symbols": ["Al", "N", "Al", "N", "Al", "N", "Al", "N", "Al", "N", "Al", "N", "Al", "N", "Al", "N", "Al", "N", "Al", "N", "Al", "N", "Al", "N", "Al", "N", "Al", "N", "Al", "N", "Al", "N", "Al", "N", "Al", "N", "Al", "N", "Al", "N", "Al", "N", "Al", "N", "Al", "N", "Al", "N", "Al", "N", "Ga", "N", "Ga", "N", "Ga", "N", "Ga", "N", "Al", "N", "Ga", "N", "Ga", "N", "Ga", "N", "Ga", "N", "Al", "N", "Ga", "N", "Ga", "N", "Ga", "N", "Al", "N", "Ga", "N", "Al", "N", "Ga", "N", "Ga", "N", "Al", "N", "Ga", "N", "Ga", "N", "Ga", "N", "Ga", "N"], "positions_A": [[-0.0, 1.843, 1.197], [-0.0, 1.84, 3.089], [1.59, 0.917, 3.644], [1.588, 0.921, 0.658], [-0.001, 1.836, 6.093], [-0.001, 1.836, 7.986], [1.591, 0.918, 8.541], [1.59, 0.917, 5.536], [-0.0, 1.836, 10.988], [-0.0, 1.836, 12.879], [1.586, 0.919, 13.447], [1.591, 0.918, 10.434], [-1.585, 4.59, 1.19], [-1.587, 4.591, 3.085], [-0.001, 3.675, 3.65], [-0.001, 3.67, 0.601], [-1.592, 4.592, 6.094], [-1.592, 4.592, 7.986], [-0.001, 3.674, 8.541], [-0.001, 3.674, 5.54], [-1.59, 4.593, 10.993], [-1.589, 4.594, 12.887], [-0.001, 3.67, 13.442], [-0.001, 3.674, 10.434], [3.181, 1.836, 1.202], [3.181, 1.836, 3.092], [4.773, 0.917, 3.643], [4.775, 0.921, 0.66], [3.181, 1.837, 6.091], [3.181, 1.837, 7.984], [4.772, 0.918, 8.542], [4.773, 0.917, 5.536], [3.181, 1.834, 10.996], [3.181, 1.833, 12.891], [4.777, 0.919, 13.445], [4.771, 0.918, 10.435], [1.584, 4.59, 1.191], [1.587, 4.591, 3.085], [3.182, 3.675, 3.641], [3.182, 3.674, 0.667], [1.591, 4.592, 6.094], [1.591, 4.592, 7.986], [3.181, 3.673, 8.544], [3.181, 3.675, 5.534], [1.589, 4.593, 10.993], [1.588, 4.594, 12.887], [3.182, 3.675, 13.435], [3.181, 3.673, 10.439], [-0.002, 1.84, 15.954], [-0.003, 1.878, 17.867], [1.586, 0.923, 18.501], [1.552, 0.937, 15.347], [0.0, 1.844, 21.043], [0.001, 1.84, 22.996], [1.594, 0.923, 23.611], [1.626, 0.941, 20.461], [-1.589, 4.59, 15.956], [-1.559, 4.572, 17.925], [0.002, 3.669, 18.499], [-0.001, 3.632, 15.338], [-1.582, 4.59, 21.04], [-1.584, 4.594, 23.001], [0.008, 3.676, 23.613], [0.038, 3.692, 20.402], [3.183, 1.836, 15.944], [3.184, 1.839, 17.896], [4.777, 0.92, 18.509], [4.811, 0.937, 15.343], [3.185, 1.837, 21.05], [3.183, 1.834, 22.955], [4.772, 0.915, 23.6], [4.74, 0.9, 20.48], [1.587, 4.592, 15.953], [1.557, 4.574, 17.916], [3.178, 3.674, 18.519], [3.182, 3.677, 15.323], [1.587, 4.592, 21.037], [1.586, 4.594, 22.944], [3.177, 3.674, 23.586], [3.148, 3.654, 20.489], [-0.0, 1.841, 26.172], [-0.001, 1.88, 28.083], [1.583, 0.923, 28.726], [1.556, 0.939, 25.581], [-1.588, 4.592, 26.174], [-1.556, 4.574, 28.142], [-0.0, 3.668, 28.724], [0.003, 3.636, 25.576], [3.184, 1.837, 26.166], [3.183, 1.839, 28.121], [4.781, 0.923, 28.729], [4.809, 0.936, 25.574], [1.589, 4.593, 26.181], [1.557, 4.574, 28.146], [3.183, 3.677, 28.74], [3.18, 3.677, 25.551]]}, "run_times": ["r²SCAN+rVV10 relaxation of a strained layer in VASP, 2 runs (4 to 32 atoms): 103 to 1,285 s each on 16 vCPUs (AMD EPYC).", "r²SCAN and HSE06 levels of a strained layer in VASP, 2 runs (4 to 32 atoms): 64 to 2,444 s each on 16 vCPUs (AMD EPYC, Intel Xeon).", "r²SCAN levels of a strained layer, without and with spin–orbit coupling, in VASP, 2 runs (4 to 32 atoms): 24 to 875 s each on 16 vCPUs (Intel Xeon).", "r²SCAN relaxation of the superlattice in VASP, 2 runs (96 atoms): 583 to 1,138 s each on 60 vCPUs (AMD EPYC, Intel Xeon)."]}